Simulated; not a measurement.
{"formula": "Y2Pt5Cu5", "space_group": "Pmmm", "property": "relaxed structure and formation energy", "method": {"name": "r²SCAN", "program": "our DFT code", "known_error": "On alloys and other crystals with few anions or none in our tests, it missed measured formation enthalpies by 0.05 eV per atom and volumes by 1.5% on average. Its competing phases and elements may have used any of our builds. Put on one zero, their energies agreed within 0.13 meV per atom in nine of ten, but about one magnetic run in fifty ended in another state."}, "notes": ["A learned potential took the relaxation's first steps, and DFT finished it. No distortion of lower symmetry was looked for, except any that an order of spins or orbitals brings, so the crystal may be unstable against one.", "The values with spin–orbit coupling rest on a further run, with no atom moved. All the others leave it out. In our tests on six compounds, our DFT code and VASP differed by 0.01 eV per atom on average in the coupling's effect on the formation energy.", "The hull is built from a list of measured and predicted phases of these elements, in the same method. Most of those were relaxed by a learned potential and then loosely by DFT, which in a few left the potential's cell as it was.", "In our tests the cohesive energies of 22 transition metals missed by 0.4 eV per atom on average, and a compound carries its elements' errors in proportion.", "The states at the Fermi level are averaged over about 0.1 eV.", "A label such as Y1 counts that element's sites, in the structure's order.", "The formation energy is relative to hcp Y (ferromagnetic in r²SCAN, unlike the real metal; the moments lower that metal by about 40 meV per Y atom), fcc Pt and fcc Cu.", "Our list of phases has no other structure of this formula, so none was compared."], "structure": {"cell": {"a": 4.039, "b": 5.422, "c": 8.907}, "sites": [["Y", "1a", 0, 0, 0], ["Y", "1g", 0, 0.5, 0.5], ["Pt", "1d", 0.5, 0, 0.5], ["Pt", "4v", 0.5, 0.2498, 0.2394], ["Cu", "1f", 0.5, 0.5, 0], ["Cu", "2q", 0, 0, 0.3295], ["Cu", "2r", 0, 0.5, 0.1546]], "relaxed_in": "r²SCAN", "before_relaxation": {"source": "a guess, made by putting other elements into another crystal's structure, and relaxing or resizing it with learned potentials", "space_group": "Pmmm", "cell": {"a": 4.048, "b": 5.402, "c": 8.914}, "sites": [["Y", "1a", 0, 0, 0], ["Y", "1g", 0, 0.5, 0.5], ["Pt", "1d", 0.5, 0, 0.5], ["Pt", "4v", 0.5, 0.2505, 0.2395], ["Cu", "1f", 0.5, 0.5, 0], ["Cu", "2q", 0, 0, 0.331], ["Cu", "2r", 0, 0.5, 0.1557]]}}, "values": {"formation_energy_eV_per_atom": -0.628, "energy_above_hull_meV_per_atom": 36, "cohesive_energy_eV_per_atom": 5.3, "band_gap_eV": 0.0, "states_at_fermi_level_per_eV_per_atom": 0.39, "unenhanced_sommerfeld_coefficient_mJ_per_K2_per_mol_of_atoms": 0.92, "density_g_per_cm3": 12.52, "volume_Å3_per_atom": 16.25, "magnetic_order": "none", "formation_energy_with_spin_orbit_eV_per_atom": -0.615, "band_gap_with_spin_orbit_eV": 0.0, "states_at_fermi_level_with_spin_orbit_per_eV_per_atom": 0.4, "dimensions_of_bonding": 3, "is_polar": false, "nearest_neighbours_Å": {"Cu–Cu": 2.44, "Pt–Cu": 2.53, "Y–Cu": 2.94}, "neighbours": {"Y1": "10 Cu (2 at 2.94, 4 at 3.04 and 4 at 3.38 Å) and 8 Pt at 3.23 Å", "Y2": "6 Cu (2 at 3.08 and 4 at 3.11 Å) and 12 Pt (8 at 3.36 and 4 at 3.38 Å)", "Pt1": "4 Cu at 2.53 Å, 4 Pt at 2.69 Å and 4 Y at 3.38 Å [icosahedron]", "Pt2": "5 Cu (1 at 2.53, 2 at 2.55 and 2 at 2.56 Å), 3 Pt (1 at 2.69 and 2 at 2.71 Å) and 4 Y (2 at 3.23 and 2 at 3.36 Å) [icosahedron]", "Cu1": "4 Cu at 2.44 Å, 4 Pt at 2.53 Å and 4 Y at 3.38 Å [icosahedron]", "Cu2": "6 Pt (2 at 2.53 and 4 at 2.56 Å), 3 Y (1 at 2.94 and 2 at 3.11 Å) and 3 Cu (1 at 3.04 and 2 at 3.13 Å)", "Cu3": "5 Cu (2 at 2.44, 1 at 2.75 and 2 at 3.13 Å), 4 Pt at 2.55 Å and 3 Y (2 at 3.04 and 1 at 3.08 Å)"}, "lowest_mixture_of_other_formulas": [{"formula": "PtCu7", "space_group": "Fm-3m", "share_of_atoms": 0.476, "formation_energy_eV_per_atom": -0.088, "structure_is_from": "Alexandria"}, {"formula": "YPt2", "space_group": "Cmcm", "share_of_atoms": 0.429, "formation_energy_eV_per_atom": -1.216, "structure_is_from": "our own calculations"}, {"formula": "YPt3", "space_group": "Pm-3m", "share_of_atoms": 0.095, "formation_energy_eV_per_atom": -1.057, "structure_is_from": "the Materials Project"}], "energy_above_that_mixture_meV_per_atom": 36}, "notes_on_the_results": {"notes": ["The YPt₂ in the mixture lies 45 meV per atom below a measured form, which is in space group Fd-3m (COD 2310882).", "The relaxed crystal is itself among the listed phases, one built by analogy with a form of Y₂Ni₅Cu₅.", "No lower state came from starting with parallel spins."]}, "run_times": {"relaxation_and_ground_state": ["The learned potential PET-MAD, first guess at the structure, which DFT may not use (12 atoms): 14 s on 4 vCPUs (AMD EPYC).", "Our DFT code, r²SCAN single point, 5 runs (12 atoms): from 15 s (168 k-points, light settings) to 41 s (432 k-points) on 4 vCPUs (Intel Xeon), summing to 2.4 min.", "Our DFT code, r²SCAN relaxation (12 atoms, 180 k-points, 4 steps): 17 s on 16 vCPUs (Intel Xeon).", "Our DFT code, r²SCAN single point with band energies (12 atoms, 210 k-points, bands at 225 k-points): 16 s on 16 vCPUs (Intel Xeon).", "Our DFT code, r²SCAN single point with density of states (12 atoms, 108 k-points, 864-point k-mesh for the density of states): 13 s on 16 vCPUs (Intel Xeon).", "Our DFT code, r²SCAN+SOC single point with density of states (12 atoms, 108 k-points, 864-point k-mesh for the density of states): 42 s on 16 vCPUs (Intel Xeon).", "Together these used 34 vCPU-minutes."]}}